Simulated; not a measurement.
{"formula": "Ta2Ru3Rh3", "space_group": "Pmmm", "property": "Mössbauer parameters", "of": {"nucleus": "99Ru"}, "method": {"name": "r²SCAN", "program": "dft", "known_error": "In our tests its isomer shifts missed 11 measured ones by 0.06 mm/s on average, of a range of 1.9."}, "notes": ["The parameters are for atoms at rest. Velocities are for the γ ray of 89.4 keV. The coupling is eQVzz, for the excited level's tabulated quadrupole moment Q of +231 mb (Stone, IAEA, INDC(NDS)-0833, 2021). A site's number counts its element's sites in the structure's order.", "The hyperfine field rests on the calculated magnetic order, leaves out its orbital and dipolar parts, which can be as large, and isn't given as a value. In our tests on two oxides, with parallel spins, it was 0.9 and 2.9 times the measured one.", "The isomer shift is against Ru metal, from the density at the nucleus by a straight line that is fitted to the measured shifts of 11 sites. Four of those are complex ions, which we calculated in salts of our own choice. We haven't compared this nucleus's calculated couplings with measured ones.", "Spin–orbit coupling is left out, which can move the gradients at and beside Ta. In our tests it moved some heavy elements' by next to nothing, and Bi's in Bi₂Se₃ by over half.", "The gradients are those of the magnetic state, whose order, uneven filling of the orbitals or slight distortion can give a site a gradient or an asymmetry that the structure's symmetry forbids.", "Where the asymmetry is near 1, the signs and Vzz's axis say little."], "caution": "The crystal's structure or ground state is in some doubt; see the notes after the results.", "structure": {"cell": {"a": 3.862, "b": 3.872, "c": 7.734}, "sites": [["Ta", "2q", 0, 0, 0.2491], ["Ru", "1b", 0.5, 0, 0], ["Ru", "1d", 0.5, 0, 0.5], ["Ru", "1e", 0, 0.5, 0], ["Rh", "1g", 0, 0.5, 0.5], ["Rh", "2t", 0.5, 0.5, 0.251]], "relaxed_in": "r²SCAN", "starting_structure": "a calculated one from the Alexandria database"}, "values": {"sites": {"Ru1": {"isomer_shift_mm_per_s": 0.0, "quadrupole_coupling_mm_per_s": -0.06, "Vzz_1e21_V_per_m2": -0.82, "asymmetry": 0.25, "Vzz_axis": "along c", "contact_hyperfine_field_T": null}, "Ru2": {"isomer_shift_mm_per_s": -0.04, "quadrupole_coupling_mm_per_s": -0.05, "Vzz_1e21_V_per_m2": -0.67, "asymmetry": 0.8, "Vzz_axis": "along b", "contact_hyperfine_field_T": null}, "Ru3": {"isomer_shift_mm_per_s": 0.0, "quadrupole_coupling_mm_per_s": 0.07, "Vzz_1e21_V_per_m2": 0.88, "asymmetry": 0.83, "Vzz_axis": "along b", "contact_hyperfine_field_T": null}}, "mean_isomer_shift_mm_per_s": -0.02}, "ground_state": {"method": "r²SCAN", "program": "dft", "energy_above_hull_meV_per_atom": 27, "magnetic_order": "ferromagnetic", "kind_of_order_is_decided_in_this_method": false}, "notes_on_the_results": {"notes": ["At Ru1, a coarser mesh of k-points changes the quadrupole coupling by 0.01 mm/s.", "At Ru1 the calculation gives a contact hyperfine field of +0.3 T, counted as positive along the crystal's net spin moment.", "At Ru2, a coarser mesh of k-points changes the quadrupole coupling by 0.01 mm/s.", "At Ru2 the calculation gives a contact hyperfine field of −1.2 T, counted as positive along the crystal's net spin moment.", "At Ru3, a coarser mesh of k-points changes the quadrupole coupling by 0.01 mm/s.", "At Ru3 the calculation gives a contact hyperfine field of −0.7 T, counted as positive along the crystal's net spin moment.", "By Löwdin's projections, Ru1's d orbitals hold 7.27 electrons, and dxy + dx²−y² − (dxz + dyz)/2 − dz² is −0.09, with z along the axis of Vzz; Ru2's d orbitals hold 7.30 electrons, and dxy + dx²−y² − (dxz + dyz)/2 − dz² is +0.11, with z along the axis of Vzz; Ru3's d orbitals hold 7.27 electrons, and dxy + dx²−y² − (dxz + dyz)/2 − dz² is −0.03, with z along the axis of Vzz. These counts move charge from anions to cations, so they compare only between sites with like neighbours, and to about 0.03 electron. A positive imbalance makes Vzz more positive, but uneven p orbitals, which aren't counted, often outweigh it.", "The remaining notes are on the crystal's structure and ground state.", "The magnetic order is undecided, since the lowest states are too close to rank with confidence. DFT often gives a metal weak moments that the real one lacks, so this one's may not be real."]}, "run_times": {"this_property": ["r²SCAN single point with electric field gradients, 2 runs (8 atoms, spin-polarised): 63 s (1,584 k-points) and 2.3 min (3,468 k-points) on 16 vCPUs (AMD EPYC).", "r²SCAN single point (8 atoms, 800 k-points, spin-polarised): 51 s on 16 vCPUs (AMD EPYC).", "Together these used 67 vCPU-minutes."]}}